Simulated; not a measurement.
{"formula": "Ba3H5I", "space_group": "Cmcm", "property": "refractive index and optical absorption", "method": {"name": "r²SCAN by independent particles, moved to HSE06's gap, without excitons, local fields, phonons or spin–orbit coupling", "program": "dft", "known_error": "In our tests on 54 crystals with direct gaps over 1.2 eV, it missed the refractive index measured below the gap by 3% on average, while Abbe numbers were about a quarter too high, and absorption near the edge was often only half the measured."}, "notes": ["If p, d or f levels of I form a band edge, spin–orbit coupling mixes them, which can shrink the spread between polarisations.", "The onsets share the error of HSE06's gap. In our tests on 150 semiconductors to which it gave 1 to 4 eV, HSE06 missed the measured gap by 0.3 eV on average, and was up to about 1 eV too narrow in ionic ones.", "Coordinates of k are in the reciprocal axes of the conventional cell.", "The remaining notes are on the crystal's structure and ground state.", "The gap in r²SCAN is typically 20 to 30% too narrow, by our tests."], "structure": {"cell": {"a": 4.371, "b": 14.121, "c": 12.807}, "sites": [["Ba", "4c", 0, 0.0897, 0.25], ["Ba", "8f", 0, 0.3762, 0.0351], ["H", "4a", 0, 0, 0], ["H", "8f", 0, 0.1911, 0.0648], ["H", "8f", 0, 0.4617, 0.6443], ["I", "4c", 0, 0.8138, 0.25]], "relaxed_in": "r²SCAN", "starting_structure": "a calculated one from the Alexandria database"}, "values": {"refractive_index_at_long_wavelengths": 2.0, "electronic_permittivity": 4.0, "refractive_index_at_589_nm": 2.08, "refractive_index_at_589_nm_by_polarisation": {"along a": 2.07, "along b": 2.08, "along c": 2.08}, "birefringence_at_long_wavelengths": 0.01, "birefringence_at_589_nm": 0.016, "abbe_number": 18, "onset_of_direct_absorption_at_1_per_μm_eV": 3.77, "onset_above_band_gap_eV": 0.3, "onset_of_direct_absorption_at_10_per_μm_eV": 4.14, "direct_absorption_at_589_nm_per_μm": 0, "efficiency_of_an_ideal_solar_cell_0.5_μm_thick_by_direct_absorption_percent": 0.4}, "ground_state": {"method": "r²SCAN", "program": "dft", "energy_above_hull_meV_per_atom": 11, "magnetic_order": "none"}, "notes_on_the_results": {"notes": ["Every transition is moved up by 0.48 eV, which makes the least direct gap 3.64 eV, as in HSE06. The band gap in HSE06 is 3.47 eV, and without phonons nothing is absorbed between the two.", "The transition across r²SCAN's least direct gap, at the zone-boundary point k = (0, 1, 0), is allowed: its Kane energy 2|p|²/m is 1.21 eV, as a mean over polarisations (0.00 along a, 0.00 along b and 3.6 along c).", "Some polarisation reaches 1 per μm at 3.66 eV, and at 4.15 eV all of them do, a spread of 0.49 eV. By axis, it is first reached at 4.15 eV along a, 3.83 eV along b and 3.66 eV along c.", "Up to 11 eV, the mean ε₂, smoothed by 0.1 eV, has peaks of 5.6 at 6.5 eV and 5.6 at 7.2 eV."]}, "run_times": {"this_property": ["HSE06 single point with band energies (18 atoms, 24 k-points, bands at 6 k-points): 20 s on 16 vCPUs (AMD EPYC).", "r²SCAN single point with independent-particle optics (18 atoms, 81 k-points, 157 bands, k·p interpolation between the k-points): 59 s on 4 vCPUs (AMD EPYC).", "r²SCAN single point with independent-particle optics (18 atoms, 81 k-points, 1 k-point for the optics, 65 empty bands): 30 s on 4 vCPUs (AMD EPYC).", "Together these used 11 vCPU-minutes."]}}